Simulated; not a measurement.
{"formula": "Fr2NbI2Br4", "space_group": "I4/mmm", "property": "band gap", "method": {"name": "HSE06, without phonons or spin–orbit coupling", "program": "dft", "known_error": "In our one test on a magnet of a 4d or 5d metal HSE06's gap was about 2 eV wider than the measured one, and in 44 magnetic insulators of 3d metals it missed by 0.7 eV on average."}, "notes": ["The least direct gap is taken within one spin.", "Spin–orbit coupling, which is left out, may narrow this gap.", "In our tests on 207 iodides, it took 0.2 eV off the gap in the median, and up to 0.5.", "An atomic sphere holds only a third to three quarters of a 4d or 5d ion's spin.", "Coordinates of k are in the reciprocal axes of the conventional cell.", "The remaining notes are on the crystal's structure and ground state.", "Nearly all the compounds of Fr from which the hull is built are copies of like elements' compounds, so a missing competing phase is likelier than usual.", "r²SCAN+rVV10 can choose the wrong magnetic order, or give one to a crystal that really has none."], "caution": "The crystal's structure or ground state is in some doubt; see the notes after the results.", "values": {"band_gap_eV": 1.1, "gap_type": "indirect", "valence_top_at": "zone-boundary point k = (0, 0, 1)", "conduction_bottom_at": "zone-boundary point k = (0.5, 0.5, 0)", "least_direct_gap_eV": 1.15, "least_direct_gap_at": "zone-boundary point k = (0.5, 0.5, 0)", "band_gap_with_spin_orbit_eV": null, "sizes_of_the_largest_moments_within_atomic_spheres_μB": {"Nb": 0.69}}, "structure": {"cell": {"a": 7.909, "c": 11.002}, "sites": [["Fr", "4d", 0, 0.5, 0.25], ["Nb", "2a", 0, 0, 0], ["I", "4e", 0, 0, 0.2572], ["Br", "8h", 0.2308, 0.2308, 0]], "relaxed_in": "r²SCAN+rVV10", "starting_structure": "a guess, made by putting other elements into another crystal's structure, with its cell estimated from like compounds, by learned potentials and a fit to DFT's volumes"}, "ground_state": {"method": "r²SCAN+rVV10", "program": "dft", "energy_above_hull_meV_per_atom": 5, "band_gap_eV": 0.09, "band_gap_with_spin_orbit_eV": 0.1, "magnetic_order": "ferromagnetic", "kind_of_order_is_decided_in_this_method": false}, "notes_on_the_results": {"notes": ["Both edges belong to the majority spin.", "HSE06 with spin–orbit coupling isn't set up here for magnets. The change that the coupling makes in r²SCAN+rVV10 would leave a gap of 1.11 eV, but what it does to this partly filled shell there needn't hold in HSE06.", "The remaining notes are on the crystal's structure and ground state.", "The magnetic order is undecided, since the lowest states are too close to rank with confidence.", "A distortion to a lower symmetry strains the crystal by up to 2.8% and shifts atoms by up to 0.04 Å, which is averaged out in the structure that is given."]}, "run_times": {"this_property": ["HSE06 single point with band energies, 2 runs (9 atoms, 3×3×3 k-mesh, spin-polarised): 25 s (bands at 3 k-points) and 29 s (bands at 4 k-points) on 32 vCPUs (Intel Xeon)."]}}